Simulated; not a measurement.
{"formula": "C14H24F4N4Ti", "space_group": "P-1", "property": "orbital make-up of the electronic states", "method": {"name": "r²SCAN+rVV10, with Löwdin's projections of the states", "program": "our DFT code", "known_error": "In our tests on 61 crystals, our DFT code and VASP agreed within 0.05 eV on a centre and 1 point on a share nine times in ten, but another choice of orbitals often changes a share by 10 to 60% of itself, and typically moves a centre by 0.1 eV, or by 0.3 for an early metal's d and 0.7 for a metal's p."}, "notes": ["Our DFT code projects the states on free atoms' orbitals, made orthogonal by Löwdin's method, and our own script averages over energy, so counts and shares are approximate.", "A shell's centre is the mean energy of the middle 80% of its filled states, over all its element's atoms, and its marks are the means around their 10% and 90% points. Its count includes its share of the bonds, so a formally empty shell has one too.", "What a shell has below the lowest energy that is counted, as in the 2s bands of N, O and F, is left out, so its count can be short.", "Energies are from the valence-band top, and states are counted down to −12 eV. A shell may have gaps between its marks, so its centre is a mean and needn't be a level. Weight in a distant band can pull a mark far out, and the centre too.", "The shares of the highest filled and the lowest empty state are means over any states that are degenerate with them. Those within 0.3 eV can differ, since a flatter band nearby can outweigh that state.", "The rest of the states lies in shells that aren't named, such as most elements' outer s, or in no orbital, as between the atoms. Most metals' empty p shells aren't projected on, so their neighbours' counts and shares take in part of that weight.", "The remaining notes are on the crystal's structure and ground state.", "In a crystal of molecules, the gap in r²SCAN+rVV10 was typically 35 to 45% narrower than by G₀W₀ in our tests."], "values": {"filled_shells": {"N 2p": {"electrons_per_atom": 3.1, "centre_eV": -5.69, "lower_mark_eV": -9.8, "upper_mark_eV": -1.5}, "H 1s": {"electrons_per_atom": 0.6, "centre_eV": -5.17, "lower_mark_eV": -8.5, "upper_mark_eV": -3.1}, "Ti 3d": {"electrons_per_atom": 1.9, "centre_eV": -4.22, "lower_mark_eV": -5.6, "upper_mark_eV": -2.7}, "C 2p": {"electrons_per_atom": 2.9, "centre_eV": -5.0, "lower_mark_eV": -8.4, "upper_mark_eV": -1.5}, "F 2p": {"electrons_per_atom": 5.6, "centre_eV": -3.85, "lower_mark_eV": -5.3, "upper_mark_eV": -2.9}}, "shares_within_0.3_eV_of_the_valence_band_top_percent": {"C 2p": 82, "H 1s": 10, "N 2p": 5, "F 2p": 2, "Ti 3d": 1, "the rest": 1}, "shares_within_0.3_eV_of_the_conduction_band_bottom_percent": {"Ti 3d": 81, "F 2p": 12, "N 2p": 3, "C 2p": 2, "H 1s": 1, "the rest": 1}, "shares_of_the_highest_filled_state_percent": {"C 2p": 84, "H 1s": 10, "N 2p": 5, "the rest": 1}, "shares_of_the_lowest_empty_state_percent": {"Ti 3d": 78, "F 2p": 11, "N 2p": 5, "C 2p": 4, "H 1s": 1, "the rest": 1}}, "structure": {"cell": {"a": 7.898, "b": 8.205, "c": 7.924, "alpha": 115.83, "beta": 98.64, "gamma": 113.68}, "sites": [["N", "2i", 0.353, 0.4898, 0.1859], ["N", "2i", 0.486, 0.3324, 0.2505], ["H", "2i", 0.0478, 0.2686, 0.6114], ["H", "2i", 0.059, 0.4013, 0.0548], ["H", "2i", 0.1167, 0.5323, 0.6892], ["H", "2i", 0.0915, 0.3531, 0.4444], ["H", "2i", 0.1878, 0.0854, 0.6548], ["H", "2i", 0.2222, 0.6759, 0.2504], ["H", "2i", 0.2359, 0.5763, 0.0077], ["H", "2i", 0.372, 0.0454, 0.2299], ["H", "2i", 0.4103, 0.1642, 0.8356], ["H", "2i", 0.3758, 0.0516, 0.576], ["H", "2i", 0.4054, 0.8736, 0.8212], ["H", "2i", 0.3886, 0.7451, 0.568], ["Ti", "1a", 0, 0, 0], ["C", "2i", 0.1418, 0.4036, 0.6042], ["C", "2i", 0.2089, 0.5389, 0.1209], ["C", "2i", 0.305, 0.3051, 0.172], ["C", "2i", 0.3493, 0.1572, 0.6976], ["C", "2i", 0.3555, 0.4717, 0.6907], ["C", "2i", 0.4408, 0.3707, 0.7313], ["C", "2i", 0.517, 0.1791, 0.2731], ["F", "2i", 0.049, 0.9573, 0.2084], ["F", "2i", 0.1222, 0.8555, 0.882]], "relaxed_in": "r²SCAN+rVV10", "starting_structure": "a measured one from the Crystallography Open Database"}, "ground_state": {"method": "r²SCAN+rVV10", "program": "our DFT code", "energy_above_hull_meV_per_atom": 143, "magnetic_order": "none"}, "notes_on_the_results": {"notes": ["The remaining notes are on the crystal's structure and ground state.", "Its volume ends 7% smaller than in the measured structure from which it began. The calculation leaves out thermal and zero-point expansion."]}, "run_times": {"this_property": ["Our DFT code, r²SCAN+rVV10 single point with density of states (47 atoms, 4×4×4 k-mesh, 9×9×9 k-mesh for the density of states): 1.9 min on 16 vCPUs (AMD EPYC)."]}}